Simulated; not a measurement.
{"capacitor": "A film of wurtzite GaN (0001), 8 cation planes thick, at the polar bulk's lattice, between Pt(111) electrodes", "model": "It's a periodic stack at 0 K, which starts as one domain with abrupt, coherent interfaces, though the search may move their outermost anions. One slab of the electrode joins the film's top to the next image's bottom, which shorts the capacitor. The cell's area is 26.3 Å², each plane has 3 of the film's cations, and the electrodes are strained onto it. Unless a change is named, the film starts stoichiometric, in whole bilayers. Polarisation is counted from the flat, layered form's, so it points to the metal-polar face.", "method": "Plane-wave PAW DFT in VASP 6.6.1 at 520 eV, with 6 irreducible k-points, Gaussian smearing of 0.15 eV and no spin. For each face the learned potential PET-MAD proposed structures, from a basin-hopping search of the registry and the outermost atoms' places, at one orientation of the electrode. Where it found several low ones, they were ranked by three DFT steps each, in a film of 6 cation planes whose middle was held as in the bulk. The whole stack's atoms and its third cell vector were then relaxed in r²SCAN+rVV10, with PET-MAD proposing the steps. Every other method is a single point on that structure. A barrier is the distance from the Fermi level to the film's band edge, extrapolated to its outermost cations along the straight line of the electrostatic potential at its middle's atoms, whose slope is the field. In a polar (001) fluorite that line is fitted with a tail from each face, which falls to 31% a plane, so its field is the one that the middle would have without the faces' distortions. r²SCAN+rVV10's edges are those of a crystal that repeats the film's middle, on a Γ-centred mesh and without spin–orbit coupling. Each other method's edges are those, moved by its difference from r²SCAN+rVV10 in the bulk. r²SCAN+rVV10, PBEsol, LDA and RPBE, whose gaps are too small, are each self-consistent in the whole stack. The values with HSE06's edges keep r²SCAN+rVV10's potential and Fermi level in the stack. The polarisation is the Berry phase of the crystal that repeats the middle, and the displacement field adds the electrons' response to the film's field, by PBEsol's optical permittivity. A layer's offset is null where it lacks a fifth or more of the bulk's anions. A contact is a pair within 1.2 times the sum of its covalent radii, and isn't a bond where anions lie between two metals.", "known_errors": "These ideal interfaces miss our marks against measured ones, which are rough, oxidised and full of defects. Our 52 barriers with HSE06's edges are a mean of 0.6 eV (28%) off, counting three that we couldn't calculate as wholly wrong, and their changes between electrodes 0.47 eV (94%), with 71% of signs right. In GaN the Fermi level always came out too near the valence band, by up to 1.2 eV. In our own tests, HSE06 in the whole stack differed from its edges alone by a mean of 0.15 eV, and by up to 0.7 (25%). An electrode twice as thick moved two stacks' barriers by up to 0.07 eV (3%), and Quantum ESPRESSO matched VASP's PBEsol barriers to a mean of 0.01 eV (under 1%). The barriers' changes on switching also miss our mark. Eight are a mean of 0.7 eV (130%) from measured ones, which is worse than guessing no change. SrRuO₃'s screening length on BaTiO₃ is 2.1 and 3.4 times two measured ones. An electrode twice as thick moved two stacks' changes by 0.05 eV (14 and 10%). Faces of nearly the same energy can have very different barriers, and the search can miss a lower one. Between HfO₂, Hf₀.₅Zr₀.₅O₂ and ZrO₂ on one electrode, beyond the usual shift between those films, 30% of the barriers differed by over 0.25 eV (14% of their mean), and the worst by 2.5 eV, which can reverse the change on switching. So such a difference may come from the face that was found, and not from the film or electrode.", "numerical_checks": "The relaxation took 9 DFT points, and left a largest force of 0.018 eV/Å. A single point with spin ended with no moment over 0.05 µB. A finer k-mesh moves PBEsol's barriers by up to 0.012 eV (0.6% of its gap), and the voltage across the film from 0.079 to 0.084 V (by 7%).", "the_film's_bulk": {"lattice": "stress-free", "atoms_in_its_cell": 4, "that_cell's_r²SCAN+rVV10_edges_A": [3.181, 3.181, 5.181], "angles_deg": [90.0, 90.0, 120.0], "gaps_eV": {"r²SCAN+rVV10": 2.32, "PBEsol": 1.91, "LDA": 1.96, "RPBE": 2.01, "TASK": 3.0, "HSE06": 3.25}, "the_polar_phase's_r²SCAN+rVV10_polarisation_across_the_film_uC_per_cm2": 133.9, "its_PBEsol_optical_permittivity": 5.9}, "the_electrodes": {"crystal": "fcc Pt", "face": "Pt(111)", "r²SCAN+rVV10_bulk_a_b_c_A": [3.935, 3.935, 3.935], "principal_strains_to_fit_the_film_percent": [-1.0, -1.0], "atomic_planes": 5, "atoms_in_its_first_plane": {"Pt": 4}}, "on_switching": {"about": "The downward state is the upward one inverted. Each polarity has its own lowest interfaces, so these include any change in their bonding or registry, which a real electrode may not follow. The effective screening length is ε₀ times the barrier's change over the displacement field's, and is negative where that bonding outweighs the imperfect screening.", "either_electrode": {"electron_barrier_with_the_polarisation_pointing_away_less_towards_it_eV": {"r²SCAN+rVV10": -0.11, "PBEsol": -0.08, "LDA": -0.06, "RPBE": -0.09, "the_methods_agree_in_sign": "yes", "PBEsol_on_a_finer_k-mesh": -0.08}, "r²SCAN+rVV10_effective_screening_length_A": -0.004}}, "polarised_upwards": {"outcome": "It stays polar, with 100% of the bulk's polarisation across its middle.", "between_the_outermost_cation_planes_A": 18.19, "barriers_at_the_bottom_and_top_eV": {"HSE06's edges on r²SCAN+rVV10's line-up": {"for_electrons": [1.78, 1.89], "for_holes": [1.47, 1.36]}, "r²SCAN+rVV10": {"for_electrons": [1.41, 1.52], "for_holes": [0.91, 0.8]}, "PBEsol": {"for_electrons": [1.14, 1.22], "for_holes": [0.77, 0.69]}, "LDA": {"for_electrons": [1.21, 1.27], "for_holes": [0.76, 0.7]}, "RPBE": {"for_electrons": [1.2, 1.29], "for_holes": [0.82, 0.73]}, "PBEsol_on_a_finer_k-mesh": {"for_electrons": [1.13, 1.22], "for_holes": [0.78, 0.69]}}, "upward_field_in_the_film_MV_per_cm": {"r²SCAN+rVV10": 0.6, "PBEsol": 0.4, "LDA": 0.4, "RPBE": 0.5}, "r²SCAN+rVV10_in_the_middle": {"upward_polarisation_of_its_structure_at_no_field_uC_per_cm2": 134.1, "upward_displacement_field_uC_per_cm2": 134.5, "strain_across_the_film_percent": -0.1}, "r²SCAN+rVV10_cation_planes_from_the_bottom": {"height_A": [0.0, 2.61, 5.2, 7.79, 10.37, 12.96, 15.55, 18.19], "cations'_offset_above_their_layer's_anions_A": [0.59, 0.64, 0.64, 0.64, 0.64, 0.64, 0.64, 0.69], "that_offset_in_the_bulk_A": [0.64, 0.64, 0.64, 0.64, 0.64, 0.64, 0.64, 0.64], "states_at_the_Fermi_level_per_eV_and_cation": [0.026, 0.0032, 0.00054, 0.00023, 0.00054, 0.0023, 0.013, 0.029], "cations'_mean_Bader_charge_e": [1.62, 1.62, 1.62, 1.62, 1.62, 1.62, 1.62, 1.47]}, "r²SCAN+rVV10_interfaces": {"bottom": {"outermost_cations_to_the_electrode's_first_plane_A": 2.68, "that_plane's_buckling_A": 0.34, "outermost_non-metals'_heights_beyond_those_cations_A": {"N": [0.59, 0.59, 0.59]}, "contacts_from_the_film_to_the_electrode": [{"pair": "N–Pt", "per_nm2": 11.4, "shortest_and_mean_A": [2.12, 2.12]}, {"pair": "Ga–Pt", "per_nm2": 3.8, "shortest_and_mean_A": [2.77, 2.77]}], "Bader_charge_of_the_electrode's_nearer_half_e_per_nm2": 1.56, "outermost_non-metals'_mean_Bader_charges_e": {"N": -1.36}, "search": "PET-MAD relaxed 192 structures, and DFT tried 2. In J/m² over the chosen one they had 0.00, 0.09 in r²SCAN+rVV10, roughly, and 0.00, 0.14 on PET-MAD."}, "top": {"outermost_cations_to_the_electrode's_first_plane_A": 2.33, "that_plane's_buckling_A": 0.1, "outermost_non-metals'_heights_beyond_those_cations_A": {"N": [-0.7, -0.69, -0.67]}, "contacts_from_the_film_to_the_electrode": [{"pair": "Ga–Pt", "per_nm2": 19.0, "shortest_and_mean_A": [2.47, 2.65]}], "Bader_charge_of_the_electrode's_nearer_half_e_per_nm2": -3.52, "outermost_non-metals'_mean_Bader_charges_e": {"N": -1.56}, "search": "Of 192 structures relaxed on PET-MAD, no other was distinct and low enough to try in DFT."}}, "r²SCAN+rVV10_structure": {"formula": "N24Ga24Pt20", "cell_A": [[0.0, 5.51, 0.0], [-4.772, 2.755, 0.0], [1.16, 0.734, 32.489]], "atoms_x_y_z_A": "Pt -0.83 4.16 -5.04; Pt -0.77 1.45 -5.03; Pt -3.16 2.76 -5.03; Pt -3.17 5.54 -4.96; Pt -4.77 2.78 -2.93; Pt -2.25 1.32 -2.60; Pt -4.76 5.68 -2.60; Pt -2.52 4.08 -2.59; N -1.65 0.98 -0.59; N -3.08 3.73 -0.59; N -4.75 6.36 -0.59; Ga -4.75 2.77 -0.17; Ga -3.16 5.53 0.08; Ga -1.57 2.77 0.08; N -4.75 2.77 1.87; N -1.56 2.77 2.02; N -3.15 5.53 2.02; Ga -1.54 0.92 2.61; Ga -3.18 3.68 2.61; Ga -4.74 6.47 2.61; N -1.55 0.93 4.56; N -3.16 3.69 4.56; N -4.74 6.46 4.56; Ga -1.56 2.77 5.19; Ga -3.15 5.53 5.19; Ga -4.74 2.77 5.21; N -1.55 2.77 7.14; N -3.14 5.53 7.14; N -4.73 2.77 7.16; Ga -1.55 0.94 7.79; Ga -3.14 3.69 7.79; Ga -4.73 6.44 7.79; N -1.54 0.94 9.73; N -3.13 3.70 9.74; N -4.72 6.45 9.74; Ga -4.72 2.78 10.37; Ga -1.54 2.78 10.38; Ga -3.13 5.53 10.38; N -4.72 2.79 12.32; N -1.54 2.79 12.32; N -3.13 5.54 12.33; Ga -3.13 3.70 12.96; Ga -4.72 6.46 12.96; Ga -1.54 0.95 12.97; N -3.14 3.71 14.91; N -4.73 6.47 14.91; N -1.54 0.95 14.92; Ga -3.14 5.54 15.54; Ga -1.55 2.80 15.55; Ga -4.73 2.79 15.56; N -3.15 5.54 17.48; N -1.56 2.80 17.50; N -4.73 2.78 17.52; Ga -1.56 0.95 18.14; Ga -3.15 3.72 18.21; Ga -4.73 6.44 18.22; Pt -4.42 4.89 20.46; Pt -2.06 3.52 20.53; Pt -4.42 7.62 20.53; Pt -2.01 6.28 20.56; Pt -3.63 3.52 22.85; Pt -3.62 6.27 22.88; Pt -1.22 2.15 22.88; Pt -1.24 4.89 22.89; Pt -2.82 4.91 25.16; Pt -0.43 0.77 25.17; Pt -2.82 2.14 25.17; Pt -0.44 3.52 25.20"}}, "run_times": ["r²SCAN+rVV10 relaxation of the film's bulk crystal in VASP (4 atoms): 376 s on 32 vCPUs (AMD EPYC).", "r²SCAN+rVV10, PBEsol, LDA, RPBE, TASK band edges of the film's bulk crystal in VASP (4 atoms): 32 s on 32 vCPUs (AMD EPYC).", "HSE06 band edges of the film's bulk crystal in VASP (4 atoms): 191 s on 32 vCPUs (AMD EPYC).", "r²SCAN+rVV10 Berry phases and PBEsol optical permittivity of the film's bulk crystal in VASP (4 atoms): 230 s on 32 vCPUs (AMD EPYC).", "r²SCAN+rVV10 relaxation of an electrode's bulk crystal in VASP (4 atoms): 309 s on 16 vCPUs (AMD EPYC).", "search for an interface's structure with the learned potential PET-MAD, 2 runs (44 atoms): 149 to 196 s each on 32 vCPUs (AMD EPYC, Intel Xeon).", "first relaxation of a capacitor with the learned potential PET-MAD, 3 runs (56 to 68 atoms): 14 to 16 s each on 8 vCPUs (AMD EPYC).", "r²SCAN+rVV10 relaxation of a capacitor in VASP, with steps from PET-MAD, 4 runs (56 to 68 atoms): 654 to 3,171 s each on 32 vCPUs (AMD EPYC, Intel Xeon).", "r²SCAN+rVV10 single point of a capacitor in VASP, with Bader charges by critic2 (68 atoms): 410 s on 32 vCPUs (AMD EPYC).", "PBEsol, LDA, RPBE single points of a capacitor in VASP (68 atoms): 558 s on 32 vCPUs (Intel Xeon).", "PBEsol single point of a capacitor in VASP (68 atoms): 734 s on 32 vCPUs (AMD EPYC).", "r²SCAN+rVV10 single point of a capacitor with spin in VASP (68 atoms): 1,420 s on 32 vCPUs (AMD EPYC).", "single points of a capacitor in VASP, with no result: 841 s on 32 vCPUs (AMD EPYC).", "r²SCAN+rVV10 band edges and Berry phase of a crystal that repeats the film's middle in VASP (4 atoms): 39 s on 32 vCPUs (AMD EPYC)."]}